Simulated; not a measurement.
{"formula": "Sr2FeZrO6", "space_group": "Fm-3m", "property": "relaxed structure and formation energy", "method": {"name": "r²SCAN+U (U = 2.5 eV on Fe)", "program": "dft", "known_error": "On oxides and halides with a U in our tests, it missed measured formation enthalpies by 0.03 eV per atom and volumes by 1% on average. Its competing phases and elements may have used any of our builds. Put on one zero, their energies agreed within 0.13 meV per atom in nine of ten, but about one magnetic run in fifty ended in another state."}, "notes": ["A learned potential took the relaxation's first steps, and DFT finished it. No distortion of lower symmetry was looked for, except any that an order of spins or orbitals brings, so the crystal may be unstable against one.", "The hull is built from a list of measured and predicted phases of these elements, in the same method. Most of those were relaxed by a learned potential and then loosely by DFT, which in a few left the potential's cell as it was.", "The energies of the metals with a U, and of O₂, F₂ and Cl₂, each have a shift that is fitted to measured formation enthalpies.", "The states at the Fermi level are averaged over about 0.1 eV.", "Our list of phases has no other structure of this formula, so none was compared.", "The relaxed crystal is itself among the listed phases, one from the Materials Project.", "r²SCAN+U can choose the wrong magnetic order, or give one to a crystal that really has none."], "caution": "Some of these results are doubtful; see the notes after them.", "values": {"formation_energy_eV_per_atom": -2.905, "energy_above_hull_meV_per_atom": 53, "band_gap_eV": 0.0, "states_at_fermi_level_per_eV_per_atom": 0.13, "unenhanced_sommerfeld_coefficient_mJ_per_K2_per_mol_of_atoms": 0.31, "density_g_per_cm3": 5.45, "volume_Å3_per_atom": 12.74, "magnetic_order": "antiferromagnetic", "kind_of_order_is_decided_in_this_method": true, "net_moment_μB_per_formula_unit": 0.0, "dimensions_of_bonding": 3, "is_polar": false, "nearest_neighbours_Å": {"Fe–O": 1.93, "Zr–O": 2.06, "Sr–O": 2.82}, "neighbours": {"Sr": "12 O at 2.82 Å [SrO₁₂ cuboctahedron]", "Fe": "6 O at 1.93 Å [FeO₆ octahedron]", "Zr": "6 O at 2.06 Å [ZrO₆ octahedron]", "O": "1 Fe at 1.93 Å, 1 Zr at 2.06 Å (Fe–O–Zr 180°) and 4 Sr at 2.82 Å"}, "shortest_distances_of_other_pairs_Å": {"Sr–Fe": 3.46, "Sr–Zr": 3.46, "Sr–Sr": 3.99, "Fe–Zr": 3.99}, "lowest_mixture_of_other_formulas": [{"formula": "SrFeO3", "space_group": "Pm-3m", "share_of_atoms": 0.5, "formation_energy_eV_per_atom": -2.236, "structure_is_from": "the Materials Project"}, {"formula": "SrZrO3", "space_group": "Pnma", "share_of_atoms": 0.5, "formation_energy_eV_per_atom": -3.681, "structure_is_from": "the Materials Project"}], "energy_above_that_mixture_meV_per_atom": 53}, "structure": {"cell": {"a": 7.987}, "sites": [["Sr", "8c", 0.25, 0.25, 0.25], ["Fe", "4a", 0, 0, 0], ["Zr", "4b", 0.5, 0.5, 0.5], ["O", "24e", 0.2422, 0, 0]], "relaxed_in": "r²SCAN+U (U = 2.5 eV on Fe)", "before_relaxation": {"source": "a calculated one from the Materials Project", "space_group": "Fm-3m", "cell": {"a": 8.107}, "sites": [["Sr", "8c", 0.25, 0.25, 0.25], ["Fe", "4a", 0, 0, 0], ["Zr", "4b", 0.5, 0.5, 0.5], ["O", "24e", 0.2428, 0, 0]]}}, "notes_on_the_results": {"notes": ["Through its 12 O, Sr shares faces with 6 Sr, 4 Fe and 4 Zr, and corners with 12 Sr. Through its 6 O, Fe shares faces with 8 Sr, and corners with 6 Zr. Through its 6 O, Zr shares faces with 8 Sr, and corners with 6 Fe.", "The formation energy is relative to fcc Sr (ferromagnetic in r²SCAN, unlike the real metal; the moments lower that metal by about 8 meV per Sr atom), Fe's fitted energy, ω-Zr (not its usual form) and O₂'s fitted energy.", "The Fe ions lie on a symmetry axis and, by a rough count from the net moment, may have their d level partly filled, and no run started from a Jahn–Teller distortion that alternates from ion to ion. So r²SCAN+U could have missed a gap that needs such a distortion, or an order of the orbitals or charges.", "Occupations of the d shells' natural orbitals, out of 1 for each spin, with U = 2.5 eV on Fe: Fe, majority 0.99 × 3, 0.88 × 2 and minority 0.31 × 2, 0.13 × 3.", "The electrons with a U may settle in several states, and this is the lowest that a search found in this cell.", "Its electrons could fill whole bands, but these overlap the next by at least 1.32 eV.", "The crystal comes out as a metal with its U, which suits insulators: a U favours moments, and an order of charges or orbitals that would open a gap can be missed."]}, "run_times": {"relaxation_and_ground_state": ["The learned potential PET-OMat, first guess at the structure, which DFT may not use (10 atoms): 10 s on 4 vCPUs (AMD EPYC).", "r²SCAN+U single point, 22 runs (spin-polarised): from 7 s (10 atoms, 4×4×4 k-mesh) to 24 s (20 atoms, 108 k-points, light settings) on 4 vCPUs (AMD EPYC), summing to 5.1 min.", "r²SCAN+U single point (20 atoms, 512 k-points, spin-polarised): 23 s on 16 vCPUs (AMD EPYC).", "r²SCAN+U search for the lowest filling of the orbitals, 4 runs (spin-polarised, light settings): from 5 s to 46 s (both of those: 10 atoms, 3×3×3 k-mesh) on 4 vCPUs (AMD EPYC), summing to 64 s.", "r²SCAN+U relaxation (10 atoms, 7×7×7 k-mesh, spin-polarised, 5 steps): 10 s on 16 vCPUs (AMD EPYC).", "r²SCAN+U relaxation, 2 runs (10 atoms, 4×4×4 k-mesh, spin-polarised): 14 s (6 steps) and 15 s (3 steps) on 4 vCPUs (AMD EPYC).", "r²SCAN+U single point, 4 runs: from 6 s (10 atoms, 6×6×6 k-mesh, light settings) to 26 s (20 atoms, 108 k-points, spin-polarised, light settings) on 4 vCPUs (AMD EPYC), summing to 57 s.", "r²SCAN+U relaxation (10 atoms, 7×7×7 k-mesh, spin-polarised, 8 steps): 54 s on 16 vCPUs (AMD EPYC).", "r²SCAN+U single point with band energies (20 atoms, 512 k-points, bands at 108 k-points, spin-polarised): 36 s on 16 vCPUs (AMD EPYC).", "Together these used 64 vCPU-minutes."]}}